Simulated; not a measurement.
{"formula": "La6IrSe5", "space_group": "C2/m", "property": "plasma frequency and Fermi velocity", "method": {"name": "r²SCAN+rVV10", "program": "The DFT code and BoltzTraP2 26.3.1", "known_error": "In our tests on 28 metals, its plasma frequencies missed the measured ones by 13% in the median and were mostly too high, most of all in the magnets Fe and FeSn, at 1.7 and 2.6 times the measured."}, "notes": ["BoltzTraP2 interpolated the bands from 1241 irreducible k-points. The sums over the Fermi surface are at 300 K, without spin–orbit coupling. The plasma frequency is Drude's, unscreened. All electrons are taken to have one mean free path λ, which isn't calculated. Correlations that make electrons heavier are left out.", "These are the figures of the magnetic order that is given, and can change much with that order."], "caution": "The crystal's structure or ground state is in some doubt; see the notes after the results.", "structure": {"cell": {"a": 7.49, "b": 12.913, "c": 7.448, "beta": 109.58}, "sites": [["La", "4i", 0.2371, 0, 0.757], ["La", "8j", 0.2377, 0.1585, 0.2388], ["Ir", "2a", 0, 0, 0], ["Se", "2d", 0, 0.5, 0.5], ["Se", "4g", 0, 0.3341, 0], ["Se", "4h", 0, 0.1743, 0.5]], "relaxed_in": "r²SCAN+rVV10", "starting_structure": "a calculated one from the Alexandria database"}, "values": {"plasma_frequency_eV": 1.61, "rms_fermi_velocity_1e5_m_per_s": 2.24, "resistivity_times_mean_free_path_1e-16_ohm_m2": 45.2, "lowest_plasma_frequency_eV": 1.56, "highest_plasma_frequency_eV": 1.67, "resistivity_times_mean_free_path_along_best_axis_1e-16_ohm_m2": 42.3, "resistivity_times_mean_free_path_along_worst_axis_1e-16_ohm_m2": 47.0, "spin_polarisation_of_current_percent": -32}, "ground_state": {"method": "r²SCAN+rVV10", "program": "dft", "energy_above_hull_meV_per_atom": 0, "magnetic_order": "ferromagnetic", "kind_of_order_is_decided_in_this_method": false}, "notes_on_the_results": {"notes": ["The plasma frequency is 1.67 eV at 8° from the normal to the bc plane, 1.59 at 8° from c and 1.56 along b, with a root mean square of 1.61.", "The resistivity times λ is 42.3 × 10⁻¹⁶ Ω m² at 19° from the normal to the bc plane, 46.8 at 19° from c and 47.0 along b, with a harmonic mean of 45.2.", "The mean plasma frequency is 0.94 eV for the majority spin and 1.31 eV for the minority spin, which add in squares. In these sums the two spins have 0.17 and 0.39 states per eV and atom, with root-mean-square velocities of 2.39 and 2.18 × 10⁵ m/s. With one relaxation time, the current's spin polarisation is 32%, in favour of the minority spin.", "The remaining notes are on the crystal's structure and ground state.", "The magnetic order is undecided, since the lowest states are too close to rank with confidence. DFT often gives a metal weak moments that the real one lacks, so this one's may not be real."]}, "run_times": {"this_property": ["r²SCAN+rVV10 single point with band energies, 8 runs (12 atoms, 288 k-points, spin-polarised): from 74 s (bands at 77 k-points) to 2.6 min (bands at 620 k-points) on 16 vCPUs (AMD EPYC), summing to 16 min.", "BoltzTraP2, band interpolation and Boltzmann transport, 4 runs (12 atoms, 11 bands): from 3 s (77 irreducible k-points) to 9 s (1,241 irreducible k-points) on 4 vCPUs (AMD EPYC), summing to 19 s.", "Together these used 4.2 vCPU-hours."]}}